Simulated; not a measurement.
{"formula": "Sc4Rh5Cu", "space_group": "P4/mmm", "property": "plasma frequency and Fermi velocity", "method": {"name": "r²SCAN", "program": "The DFT code and BoltzTraP2 26.3.1", "known_error": "In our tests on 28 metals, its plasma frequencies missed the measured ones by 13% in the median and were mostly too high, most of all in the magnets Fe and FeSn, at 1.7 and 2.6 times the measured."}, "notes": ["BoltzTraP2 interpolated the bands from 330 irreducible k-points. The sums over the Fermi surface are at 300 K, without spin–orbit coupling. The plasma frequency is Drude's, unscreened. All electrons are taken to have one mean free path λ, which isn't calculated. Correlations that make electrons heavier are left out."], "values": {"plasma_frequency_eV": 4.17, "rms_fermi_velocity_1e5_m_per_s": 5.19, "resistivity_times_mean_free_path_1e-16_ohm_m2": 16.0, "lowest_plasma_frequency_eV": 3.8, "highest_plasma_frequency_eV": 4.83, "resistivity_times_mean_free_path_along_best_axis_1e-16_ohm_m2": 13.0, "resistivity_times_mean_free_path_along_worst_axis_1e-16_ohm_m2": 18.1}, "structure": {"cell": {"a": 3.192, "c": 15.42}, "sites": [["Sc", "2g", 0, 0, 0.1054], ["Sc", "2g", 0, 0, 0.3166], ["Rh", "1c", 0.5, 0.5, 0], ["Rh", "2h", 0.5, 0.5, 0.2071], ["Rh", "2h", 0.5, 0.5, 0.4121], ["Cu", "1b", 0, 0, 0.5]], "relaxed_in": "r²SCAN", "starting_structure": "a calculated one from the Alexandria database"}, "ground_state": {"method": "r²SCAN", "program": "dft", "energy_above_hull_meV_per_atom": 26, "magnetic_order": "none"}, "notes_on_the_results": {"notes": ["The plasma frequency is 3.80 eV in the ab plane and 4.83 along c, with a root mean square of 4.17. On their own k-mesh, these sums have 0.39 states per eV and atom at the Fermi level.", "The resistivity times λ is 18.1 × 10⁻¹⁶ Ω m² in the ab plane and 13.0 along c, with a harmonic mean of 16.0."]}, "run_times": {"this_property": ["r²SCAN single point with band energies (10 atoms, 288 k-points, bands at 63 k-points): 19 s on 4 vCPUs (AMD EPYC).", "r²SCAN single point with band energies, 4 runs (10 atoms, 288 k-points): from 12 s (bands at 144 k-points) to 18 s (bands at 320 k-points) on 16 vCPUs (AMD EPYC), summing to 60 s.", "BoltzTraP2, band interpolation and Boltzmann transport, 3 runs (10 atoms, 13 bands): from 8 s (63 irreducible k-points) to 13 s (144 irreducible k-points) on 4 vCPUs (AMD EPYC), summing to 31 s.", "Together these used 19 vCPU-minutes."]}}